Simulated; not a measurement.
{"formula": "LiSrGaF6", "space_group": "P-31c", "property": "effective masses", "method": {"name": "r²SCAN without spin–orbit coupling or phonons, as the bare bands' conductivity masses, averaged over each edge's carriers at 300 K", "program": "The DFT code and BoltzTraP2 26.3.1", "known_error": "We have no test on bands as narrow as its holes', whose masses depend strongly on the functional, and whose real carriers often hop as small polarons, while in our tests the electrons' masses of 12 semiconductors were 8% off HSE06's."}, "notes": ["A carrier's mass is the harmonic mean over directions.", "The distance to the next band is the least at one k-point, among the states within 0.1 eV of the edge.", "Coordinates of k are in the reciprocal axes of the conventional cell.", "The remaining notes are on the crystal's structure and ground state.", "The gap of a halide in r²SCAN is typically 25 to 35% too narrow, by our tests."], "structure": {"cell": {"a": 5.137, "c": 10.405}, "sites": [["Li", "2c", "1/3", "2/3", 0.25], ["Sr", "2b", 0, 0, 0], ["Ga", "2d", "2/3", "1/3", 0.25], ["F", "12i", 0.0176, 0.3786, 0.6462]], "relaxed_in": "r²SCAN", "starting_structure": "a calculated one from the Materials Project"}, "values": {"electron_mass_mₑ": 0.59, "electron_density_of_states_mass_mₑ": 0.59, "effective_density_of_conduction_states_at_300_K_per_cm3": 1.1e+19, "conduction_bottom_at": "Γ", "distance_to_the_next_conduction_band_eV": 1.16, "hole_mass_mₑ": 21, "hole_masses_by_direction_mₑ": {"in the ab plane": 20, "along c": 21}, "hole_density_of_states_mass_mₑ": 36, "effective_density_of_valence_states_at_300_K_per_cm3": 5.4e+21, "valence_top_at": "near k = (0.16, 0.16, 0.24)", "distance_to_the_next_valence_band_eV": 0.0}, "ground_state": {"method": "r²SCAN", "program": "dft", "energy_above_hull_meV_per_atom": 0, "magnetic_order": "none"}, "notes_on_the_results": {"notes": ["The valence band comes within 0.02 eV of its top at a point near k = (0.25, 0, 0) too.", "The interpolation failed our checks on a uniform k-mesh of 256 points, so these masses are from one of 726, with any finer points near the band edges."]}, "run_times": {"this_property": ["r²SCAN single point with band energies, 3 runs (18 atoms, 48 k-points): from 5 s (bands at 1 k-point) to 17 s (bands at 35 k-points) on 4 vCPUs, summing to 27 s.", "r²SCAN single point with band energies, 9 runs (18 atoms, 48 k-points): from 6 s (bands at 49 k-points) to 23 s (bands at 320 k-points) on 16 vCPUs, summing to 2.0 min.", "BoltzTraP2, band interpolation and Boltzmann transport, 2 runs (18 atoms, 15 bands): 6 s (223 irreducible k-points) and 16 s (1,324 irreducible k-points) on 4 vCPUs (Intel Xeon).", "Together these used 35 vCPU-minutes."]}}